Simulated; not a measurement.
{"formula": "Y3Ga2Al7", "space_group": "Cmmm", "property": "plasma frequency and Fermi velocity", "method": {"name": "r²SCAN", "program": "The DFT code and BoltzTraP2 26.3.1", "known_error": "In our tests on 28 metals, its plasma frequencies missed the measured ones by 13% in the median and were mostly too high, most of all in the magnets Fe and FeSn, at 1.7 and 2.6 times the measured."}, "notes": ["BoltzTraP2 interpolated the bands from 1082 irreducible k-points. The sums over the Fermi surface are at 300 K, without spin–orbit coupling. The plasma frequency is Drude's, unscreened. All electrons are taken to have one mean free path λ, which isn't calculated. Correlations that make electrons heavier are left out."], "structure": {"cell": {"a": 4.229, "b": 27.386, "c": 4.101}, "sites": [["Y", "2a", 0, 0, 0], ["Y", "4j", 0, 0.3189, 0.5], ["Ga", "4i", 0, 0.1377, 0], ["Al", "2c", 0.5, 0, 0.5], ["Al", "4i", 0, 0.2276, 0], ["Al", "4i", 0, 0.4184, 0], ["Al", "4j", 0, 0.081, 0.5]], "relaxed_in": "r²SCAN", "starting_structure": "a calculated one from the Alexandria database"}, "values": {"plasma_frequency_eV": 3.74, "rms_fermi_velocity_1e5_m_per_s": 5.97, "resistivity_times_mean_free_path_1e-16_ohm_m2": 22.2, "lowest_plasma_frequency_eV": 2.97, "highest_plasma_frequency_eV": 4.25, "resistivity_times_mean_free_path_along_best_axis_1e-16_ohm_m2": 17.6, "resistivity_times_mean_free_path_along_worst_axis_1e-16_ohm_m2": 33.0}, "ground_state": {"method": "r²SCAN", "program": "dft", "energy_above_hull_meV_per_atom": 69, "magnetic_order": "none"}, "notes_on_the_results": {"notes": ["The plasma frequency is 4.25 eV along c, 3.88 along a and 2.97 along b, with a root mean square of 3.74. On their own k-mesh, these sums have 0.30 states per eV and atom at the Fermi level.", "The resistivity times λ is 17.6 × 10⁻¹⁶ Ω m² along c, 20.7 along a and 33.0 along b, with a harmonic mean of 22.2."]}, "run_times": {"this_property": ["r²SCAN single point with band energies, 7 runs (12 atoms, 196 k-points): from 8 s (bands at 75 k-points) to 24 s (bands at 1,082 k-points) on 16 vCPUs (AMD EPYC), summing to 1.8 min.", "BoltzTraP2, band interpolation and Boltzmann transport, 4 runs (12 atoms, 6 bands): from 5 s (75 irreducible k-points) to 9 s (1,082 irreducible k-points) on 4 vCPUs (AMD EPYC), summing to 25 s.", "Together these used 30 vCPU-minutes."]}}